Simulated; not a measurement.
{"formula": "Na4BeH6", "space_group": "Cc", "property": "Bader charges", "method": {"name": "r²SCAN, with Bader's analysis of the density", "program": "our DFT code", "known_error": "In our tests on over 100 crystals, our DFT code's and VASP's mean charges of an element differed by 0.01 e in the median, and by about 0.3 e at most, in perchlorates, where our DFT code's match a calculation with all the electrons."}, "notes": ["A Bader charge is not an oxidation state: in a salt it's usually smaller, and in an alloy it also counts how the atoms share the space.", "Our own script averages the atoms' charges, and gives any maximum of the density on a bond between two like atoms of a non-metal or metalloid to those atoms.", "The remaining notes are on the crystal's structure and ground state.", "The gap in r²SCAN is typically 20 to 30% too narrow, by our tests."], "values": {"mean_charges_e": {"Na": 0.84, "Be": 1.61, "H": -0.83}, "mean_basin_volumes_Å3": {"Na": 10.7, "Be": 2.2, "H": 18.3}}, "structure": {"cell": {"a": 10.79, "b": 5.82, "c": 10.843, "beta": 114.42}, "sites": [["Na", "4a", 0, 0.1137, 0], ["Na", "4a", 0.1173, 0.3081, 0.3483], ["Na", "4a", 0.2916, 0.3554, 0.6938], ["Na", "4a", 0.3486, 0.1248, 0.0101], ["Be", "4a", 0.0642, 0.2214, 0.7579], ["H", "4a", 0.0864, 0.4263, 0.6905], ["H", "4a", 0.1269, 0.0251, 0.7223], ["H", "4a", 0.1298, 0.2639, 0.9038], ["H", "4a", 0.3168, 0.2446, 0.5144], ["H", "4a", 0.419, 0.307, 0.2139], ["H", "4a", 0.4462, 0.2816, 0.8942]], "relaxed_in": "r²SCAN", "starting_structure": "a calculated one from the Alexandria database"}, "ground_state": {"method": "r²SCAN", "program": "our DFT code", "energy_above_hull_meV_per_atom": 43, "magnetic_order": "none"}, "run_times": {"this_property": ["Our DFT code, r²SCAN single point with Bader charges (22 atoms, 128 k-points): 11 s on 16 vCPUs (Intel Xeon)."]}}